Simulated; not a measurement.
{"formula": "Mo5Ge3C", "space_group": "P6_3/mcm", "property": "phonon spectrum", "method": {"name": "harmonic phonons by finite displacements in r²SCAN", "program": "The DFT code for the forces and phonopy 4.13 for the interpolation, with our own scripts for the force constants and sums", "known_error": "In our tests on crystals that r²SCAN makes metals without moments, the entropy at 298 K was typically 2% from the measured one and at worst 13% too low (13 crystals), the highest optical frequency at Γ, without any longitudinal shift, typically 4% and at worst 14% (14), and the zone's boundary wasn't tested."}, "notes": ["The force constants are from frozen waves at 4 distinct wavevectors, on a superlattice that is at least 10 Å across.", "The electrons are smeared by 0.15 eV, which weakens any anomaly that comes from the Fermi surface.", "The sums over the modes are given whether or not the crystal survives to each temperature, and leave out anharmonicity, thermal expansion and the electrons' part.", "The k-points can move a metal's low modes far: in our tests a denser mesh raised one by half in one metal, and made a large imaginary one real in another.", "An instability that the Fermi surface causes between the calculated wavevectors could be missed, as could a weak one to a uniform strain.", "The Debye temperature is that of a Debye spectrum with the same mean frequency, and can lie far from the usual one, which rests on the sound waves.", "The dispersion's lines are in the reciprocal axes of the conventional cell, and run from Γ up to the wave that doubles the primitive cell. A point with * is interpolated, which is least sure for the lowest branches, and can make a real mode imaginary."], "structure": {"cell": {"a": 7.413, "c": 5.303}, "sites": [["Mo", "4d", "1/3", "2/3", 0], ["Mo", "6g", 0.2267, 0, 0.25], ["Ge", "6g", 0.5965, 0, 0.25], ["C", "2b", 0, 0, 0]], "relaxed_in": "r²SCAN", "starting_structure": "a calculated one from the Materials Project"}, "values": {"has_imaginary_modes": false, "highest_frequency_cm-1": 682, "optical_frequencies_at_gamma_cm-1": [100, 120, 120, 123, 123, 123, 130, 130, 138, 140, 140, 144, 144, 148, 148, 153, 158, 158, 164, 177, 182, 186, 192, 192, 198, 201, 201, 203, 203, 207, 217, 241, 241, 247, 247, 249, 249, 260, 267, 267, 268, 268, 290, 290, 310, 519, 519, 551, 551, 559, 679], "frequencies_at_zone_boundary_cm-1": {"M": [72, 74, 78, 83, 100, 113, 122, 129, 129, 130, 131, 139, 142, 146, 148, 153, 154, 155, 156, 156, 161, 165, 166, 168, 169, 177, 178, 187, 199, 206, 213, 214, 222, 229, 233, 237, 237, 238, 245, 247, 256, 261, 267, 283, 286, 296, 297, 301, 506, 514, 543, 545, 554, 682], "A": [88, 88, 88, 88, 120, 120, 120, 120, 146, 146, 146, 146, 147, 147, 147, 147, 153, 153, 175, 175, 175, 175, 182, 182, 182, 182, 182, 182, 197, 197, 215, 215, 215, 215, 224, 224, 252, 252, 252, 252, 258, 258, 280, 280, 280, 280, 296, 296, 526, 526, 526, 526, 617, 617], "L": [105, 105, 107, 107, 119, 119, 122, 122, 127, 127, 142, 142, 144, 144, 145, 145, 155, 155, 164, 164, 174, 174, 175, 175, 178, 178, 190, 190, 193, 193, 210, 210, 215, 215, 236, 236, 248, 248, 249, 249, 263, 263, 285, 285, 288, 288, 290, 290, 528, 528, 535, 535, 621, 621]}, "dispersion_cm-1": {"(ζ, 0, 0)": {"ζ = 0": [0, 0, 0, 100, 120, 120, 123, 123, 123, 130, 130, 138, 140, 140, 144, 144, 148, 148, 153, 158, 158, 164, 177, 182, 186, 192, 192, 198, 201, 201, 203, 203, 207, 217, 241, 241, 247, 247, 249, 249, 260, 267, 267, 268, 268, 290, 290, 310, 519, 519, 551, 551, 559, 679], "ζ = 1/4*": [39, 41, 79, 94, 108, 116, 121, 123, 126, 126, 132, 133, 138, 144, 146, 148, 149, 151, 151, 163, 163, 169, 173, 177, 180, 183, 183, 189, 198, 201, 207, 215, 216, 232, 236, 237, 240, 243, 244, 247, 256, 260, 269, 277, 281, 293, 293, 306, 513, 517, 547, 548, 556, 680], "ζ = 1/2": [72, 74, 78, 83, 100, 113, 122, 129, 129, 130, 131, 139, 142, 146, 148, 153, 154, 155, 156, 156, 161, 165, 166, 168, 169, 177, 178, 187, 199, 206, 213, 214, 222, 229, 233, 237, 237, 238, 245, 247, 256, 261, 267, 283, 286, 296, 297, 301, 506, 514, 543, 545, 554, 682]}, "(ζ, ζ, 0)": {"ζ = 0": [0, 0, 0, 100, 120, 120, 123, 123, 123, 130, 130, 138, 140, 140, 144, 144, 148, 148, 153, 158, 158, 164, 177, 182, 186, 192, 192, 198, 201, 201, 203, 203, 207, 217, 241, 241, 247, 247, 249, 249, 260, 267, 267, 268, 268, 290, 290, 310, 519, 519, 551, 551, 559, 679], "ζ = 1/3*": [72, 77, 85, 85, 95, 95, 121, 128, 128, 139, 139, 142, 143, 148, 148, 154, 154, 158, 160, 160, 161, 161, 169, 173, 173, 176, 180, 180, 198, 202, 202, 212, 217, 230, 230, 236, 236, 247, 252, 252, 252, 257, 269, 285, 285, 296, 296, 301, 510, 510, 543, 543, 552, 682], "ζ = 1/2": [72, 74, 78, 83, 100, 113, 122, 129, 129, 130, 131, 139, 142, 146, 148, 153, 154, 155, 156, 156, 161, 165, 166, 168, 169, 177, 178, 187, 199, 206, 213, 214, 222, 229, 233, 237, 237, 238, 245, 247, 256, 261, 267, 283, 286, 296, 297, 301, 506, 514, 543, 545, 554, 682]}, "(0, 0, ζ)": {"ζ = 0": [0, 0, 0, 100, 120, 120, 123, 123, 123, 130, 130, 138, 140, 140, 144, 144, 148, 148, 153, 158, 158, 164, 177, 182, 186, 192, 192, 198, 201, 201, 203, 203, 207, 217, 241, 241, 247, 247, 249, 249, 260, 267, 267, 268, 268, 290, 290, 310, 519, 519, 551, 551, 559, 679], "ζ = 1/4*": [47, 47, 86, 114, 114, 119, 119, 122, 126, 126, 137, 142, 142, 142, 144, 144, 163, 163, 166, 166, 166, 170, 179, 179, 181, 190, 190, 194, 194, 200, 203, 203, 216, 219, 231, 231, 250, 250, 251, 251, 260, 263, 272, 272, 276, 287, 287, 308, 519, 519, 542, 542, 576, 661], "ζ = 1/2": [88, 88, 88, 88, 120, 120, 120, 120, 146, 146, 146, 146, 147, 147, 147, 147, 153, 153, 175, 175, 175, 175, 182, 182, 182, 182, 182, 182, 197, 197, 215, 215, 215, 215, 224, 224, 252, 252, 252, 252, 258, 258, 280, 280, 280, 280, 296, 296, 526, 526, 526, 526, 617, 617]}}, "density_of_states": {"bin_width_cm-1": 40, "percent_of_modes": [0, 2, 9, 23, 21, 12, 13, 9, 0, 0, 0, 0, 2, 6, 1, 1, 1, 0]}, "mean_frequency_cm-1": 228, "mean_frequency_by_element_cm-1": {"Mo": 180, "Ge": 201, "C": 545}, "debye_temperature_of_the_mean_frequency_K": 437, "widest_gap_cm-1": 196, "branch_groups": [{"branches": 48, "range_cm-1": [0, 310], "kinetic_energy_percent": {"Mo": 62, "Ge": 37}}, {"branches": 6, "range_cm-1": [506, 682], "kinetic_energy_percent": {"C": 97}}], "zero_point_energy_meV_per_atom": 42.3, "vibrational_free_energy_meV_per_atom": {"50 K": 42, "100 K": 40, "200 K": 26, "298 K": 2, "600 K": -112, "1000 K": -321}, "vibrational_entropy_J_per_K_mol_atoms": {"50 K": 1.6, "100 K": 7.5, "200 K": 19.0, "298 K": 27.4, "600 K": 43.7, "1000 K": 56.2}, "isochoric_heat_capacity_J_per_K_mol_atoms": {"50 K": 4.5, "100 K": 12.8, "200 K": 19.8, "298 K": 22.2, "600 K": 24.2, "1000 K": 24.7}, "isochoric_specific_heat_at_298_K_J_per_g_K": 0.281, "mean_on_site_force_constant_N_per_m": {"Mo": 206, "Ge": 191, "C": 217}, "rms_displacement_along_one_axis_at_298_K_Å": {"Mo": 0.061, "Ge": 0.065, "C": 0.068}, "rms_displacement_along_one_axis_at_0_K_Å": {"Mo": 0.033, "Ge": 0.037, "C": 0.053}, "rms_displacement_by_axis_at_298_K_Å": {"Mo": {"c": 0.064, "perpendicular to c": 0.06}, "Ge": {"c": 0.077, "perpendicular to c": 0.058}, "C": {"c": 0.062, "perpendicular to c": 0.071}}}, "ground_state": {"method": "r²SCAN", "program": "dft", "energy_above_hull_meV_per_atom": 78, "magnetic_order": "none"}, "notes_on_the_results": {"notes": ["The zone's boundary is listed only where a wave doubles the cell. The softest mode there has 89% of its kinetic energy on Mo, and moves the atoms mostly along c. Mo moves furthest."]}, "run_times": {"this_property": ["r²SCAN single point (18 atoms, 480 k-points): 30 s on 4 vCPUs (AMD EPYC).", "r²SCAN single point, 29 runs: from 41 s (18 atoms, 480 k-points) to 5.9 min (36 atoms, 240 k-points) on 16 vCPUs, summing to 64 min.", "phonopy, phonon spectrum and thermal properties from given force constants (18 atoms): 2 s on 4 vCPUs (Intel Xeon).", "phonopy, phonon density of states from given force constants (18 atoms): 1 s on 4 vCPUs (Intel Xeon).", "phonopy, phonon dispersion from given force constants (18 atoms): 1 s on 4 vCPUs (Intel Xeon).", "Together these used 17 vCPU-hours."]}}